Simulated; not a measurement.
{"formula": "Ni5Pt2", "space_group": "C2/c", "property": "magnetic ground state among collinear orders", "method": {"name": "r²SCAN", "program": "dft", "known_error": "On metals of V to Ni other than oxides and halides in our tests, it told rightly whether a magnet has a net moment or is an antiferromagnet in 82 of 96, made strong magnets' net moments 14% too large on average, and gave moments to 13 of 22 that have no magnetic order. Its competing phases and elements may have used any of our builds. Put on one zero, their energies agreed within 0.13 meV per atom in nine of ten, but about one magnetic run in fifty ended in another state."}, "notes": ["The moments are spins alone, and a site's is that within a sphere whose radius is about 0.4 of its atom's shortest bond.", "A label such as Ni1 counts that element's sites, in the structure's order.", "The values with spin–orbit coupling rest on a further run, with no atom moved and the spins started along c. All the others leave it out.", "Moments that are too large can reverse the polarisation's sign, as they do in iron.", "In our tests r²SCAN made most magnetic metals' net moments too large, a few by over half. A weak moment can be several times too large, and even a large one may not be real."], "caution": "Some of these results are doubtful; see the notes after them.", "structure": {"cell": {"a": 11.55, "b": 4.4, "c": 6.69, "beta": 92.36}, "sites": [["Ni", "4e", 0, 0.1723, 0.25], ["Ni", "8f", 0.1496, 0.169, 0.9605], ["Ni", "8f", 0.2156, 0.3291, 0.315], ["Pt", "8f", 0.0779, 0.3231, 0.6042]], "relaxed_in": "r²SCAN", "starting_structure": "a calculated one from the Alexandria database"}, "values": {"magnetic_order": "ferromagnetic", "kind_of_order_is_decided_in_this_method": true, "net_moment_μB_per_formula_unit": 4.65, "magnetisation_T": 0.64, "site_moments_μB": {"Ni1": 0.81, "Ni2": 0.89, "Ni3": 0.88, "Pt": 0.35}, "spin_polarisation_at_fermi_level_percent": -72, "with_spin_orbit": {"sizes_of_spin_moments_μB": {"Ni": 0.86, "Pt": 0.35}, "net_spin_moment_μB_per_formula_unit": 4.65}, "without_it_on_the_same_k_points": {"sizes_of_spin_moments_μB": {"Ni": 0.88, "Pt": 0.36}, "net_spin_moment_μB_per_formula_unit": 4.75}, "list_of_orders": [{"order": "parallel spins", "energy_meV_per_magnetic_atom": 0}, {"order": "spins opposed in none of the Ni2–Ni3 pairs at 2.46 Å, half of the Ni2–Ni2 pairs at 2.46 Å and half of the Ni1–Ni3 pairs at 2.60 Å (0.2 μB on only half of the Pt)", "energy_meV_per_magnetic_atom": 50}, {"order": "spins opposed in none of the Ni2–Ni3 pairs at 2.46 Å, all of the Ni2–Ni2 pairs at 2.46 Å and half of the Ni1–Ni3 pairs at 2.60 Å (0.1 μB on Pt)", "energy_meV_per_magnetic_atom": 74}, {"order": "spins opposed in all of the Ni2–Ni3 pairs at 2.46 Å, all of the Ni2–Ni2 pairs at 2.46 Å and none of the Ni1–Ni3 pairs at 2.60 Å", "energy_meV_per_magnetic_atom": 80}]}, "ground_state": {"method": "r²SCAN", "program": "dft", "energy_above_hull_meV_per_atom": 54}, "notes_on_the_results": {"notes": ["By their coarse meshes of k-points, the list's energies can be several meV off.", "The polarisation is averaged over about 0.1 eV, and is negative since it favours the minority spin.", "Another structure of this formula, one from Alexandria in space group C2/m, lies 37 meV per atom below the crystal.", "This is the lowest state found from 31 collinear starts. The list's distances and energies, per Ni, are from rougher runs with fewer k-points, on the structure relaxed from parallel spins. With the two compared states relaxed and with the full k-points, the best other state lies 49 meV per Ni higher. The list leaves out further states, from +75 up."]}}